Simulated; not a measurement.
{"formula": "TaSe3", "space_group": "P2_1/m", "property": "phonon spectrum", "method": {"name": "harmonic phonons by finite displacements in r²SCAN+rVV10", "program": "The DFT code for the forces and phonopy 4.13 for the interpolation, with our own scripts for the force constants and sums", "known_error": "In our tests on crystals that r²SCAN makes metals without moments, the entropy at 298 K was typically 2% from the measured one and at worst 13% too low (13 crystals), the highest optical frequency at Γ, without any longitudinal shift, typically 4% and at worst 14% (14), and the zone's boundary wasn't tested."}, "notes": ["The force constants are from frozen waves at 8 distinct wavevectors, on a superlattice that is at least 6 Å across. The softest waves were calculated again with more k-points.", "The electrons are smeared by 0.15 eV, which weakens any anomaly that comes from the Fermi surface.", "The sums over the modes are given whether or not the crystal survives to each temperature, and leave out anharmonicity, thermal expansion and the electrons' part.", "The k-points can move a metal's low modes far: in our tests a denser mesh raised one by half in one metal, and made a large imaginary one real in another.", "An instability that the Fermi surface causes between the calculated wavevectors could be missed, as could a weak one to a uniform strain.", "The Debye temperature is that of a Debye spectrum with the same mean frequency, and can lie far from the usual one, which rests on the sound waves.", "The dispersion's lines are in the reciprocal axes of the conventional cell, and run from Γ up to the wave that doubles the primitive cell. A point with * is interpolated, which is least sure for the lowest branches, and can make a real mode imaginary. On a superlattice under 10 Å across, a low mode with * can be off by half or more, as one was in our test of HfVGe.", "Wavevectors q are in the reciprocal axes of the conventional cell.", "The values leave out spin–orbit coupling."], "caution": "Some of these results are doubtful; see the notes after them.", "values": {"has_imaginary_modes": false, "highest_frequency_cm-1": 292, "optical_frequencies_at_gamma_cm-1": [37, 40, 41, 48, 48, 64, 66, 74, 76, 82, 87, 88, 93, 97, 98, 108, 109, 115, 122, 124, 124, 126, 129, 132, 133, 135, 142, 147, 149, 149, 150, 151, 155, 156, 161, 162, 162, 162, 166, 168, 175, 182, 185, 187, 188, 196, 202, 204, 204, 206, 210, 212, 214, 218, 218, 224, 225, 226, 229, 231, 238, 238, 240, 242, 242, 265, 269, 287, 290], "frequencies_at_zone_boundary_cm-1": {"q = (1/2, 0, 1/2)": [15, 19, 31, 38, 44, 45, 46, 48, 65, 66, 73, 74, 77, 85, 90, 92, 97, 100, 106, 108, 110, 122, 123, 126, 129, 129, 131, 134, 135, 139, 147, 149, 149, 150, 151, 153, 157, 161, 161, 162, 162, 166, 171, 172, 184, 184, 187, 188, 196, 202, 204, 205, 207, 209, 212, 215, 217, 219, 225, 226, 226, 229, 232, 237, 238, 239, 241, 242, 266, 269, 285, 292], "q = (0, 0, 1/2)": [17, 23, 24, 24, 36, 39, 48, 59, 60, 61, 74, 77, 82, 82, 87, 91, 98, 103, 109, 111, 113, 121, 123, 124, 125, 131, 132, 134, 137, 141, 147, 149, 149, 149, 151, 156, 158, 159, 161, 163, 164, 165, 172, 172, 183, 183, 185, 187, 196, 202, 204, 205, 206, 210, 212, 214, 218, 220, 222, 224, 229, 230, 232, 237, 238, 240, 241, 242, 265, 270, 287, 290], "q = (1/2, 0, 0)": [26, 27, 28, 29, 35, 42, 54, 58, 59, 62, 72, 75, 82, 83, 86, 88, 97, 102, 106, 109, 112, 122, 123, 126, 127, 130, 131, 135, 136, 137, 147, 147, 149, 150, 151, 157, 158, 159, 160, 163, 163, 165, 168, 173, 183, 184, 185, 187, 197, 202, 204, 205, 207, 208, 212, 214, 219, 220, 222, 224, 228, 229, 232, 235, 238, 240, 241, 242, 266, 268, 285, 292], "q = (1/2, 1/2, 0)": [76, 76, 85, 85, 87, 87, 92, 92, 100, 100, 105, 105, 109, 109, 115, 115, 117, 117, 123, 123, 125, 125, 126, 126, 135, 135, 151, 151, 153, 153, 159, 159, 161, 161, 171, 171, 173, 173, 182, 182, 183, 183, 185, 185, 193, 193, 196, 196, 202, 202, 205, 205, 207, 207, 214, 214, 216, 216, 222, 222, 224, 224, 225, 225, 228, 228, 230, 230, 244, 244, 271, 271], "q = (0, 1/2, 0)": [77, 77, 82, 82, 88, 88, 91, 91, 103, 103, 104, 104, 108, 108, 115, 115, 118, 118, 121, 121, 125, 125, 128, 128, 135, 135, 151, 151, 152, 152, 160, 160, 162, 162, 171, 171, 172, 172, 182, 182, 183, 183, 184, 184, 192, 192, 195, 195, 203, 203, 206, 206, 207, 207, 211, 211, 217, 217, 222, 222, 224, 224, 226, 226, 228, 228, 230, 230, 245, 245, 270, 270], "q = (0, 1/2, 1/2)": [78, 78, 82, 82, 87, 87, 93, 93, 100, 100, 104, 104, 109, 109, 115, 115, 117, 117, 122, 122, 126, 126, 127, 127, 135, 135, 151, 151, 152, 152, 160, 160, 162, 162, 172, 172, 173, 173, 181, 181, 183, 183, 184, 184, 193, 193, 195, 195, 201, 201, 205, 205, 207, 207, 214, 214, 216, 216, 222, 222, 224, 224, 225, 225, 228, 228, 230, 230, 245, 245, 270, 270], "q = (1/2, 1/2, 1/2)": [78, 78, 79, 79, 89, 89, 94, 94, 103, 103, 104, 104, 109, 109, 115, 115, 118, 118, 121, 121, 124, 124, 126, 126, 135, 135, 151, 151, 153, 153, 159, 159, 161, 161, 171, 171, 174, 174, 181, 181, 183, 183, 184, 184, 192, 192, 195, 195, 204, 204, 206, 206, 206, 206, 211, 211, 217, 217, 222, 222, 224, 224, 226, 226, 228, 228, 230, 230, 245, 245, 271, 271]}, "dispersion_cm-1": {"(ζ, 0, 0)": {"ζ = 0": [0, 0, 0, 37, 40, 41, 48, 48, 64, 66, 74, 76, 82, 87, 88, 93, 97, 98, 108, 109, 115, 122, 124, 124, 126, 129, 132, 133, 135, 142, 147, 149, 149, 150, 151, 155, 156, 161, 162, 162, 162, 166, 167, 175, 182, 185, 187, 188, 196, 202, 204, 204, 206, 210, 212, 214, 218, 219, 224, 225, 226, 229, 231, 238, 238, 240, 241, 242, 265, 269, 287, 290], "ζ = 1/4*": [16, 16, 24, 32, 36, 47, 48, 54, 60, 63, 73, 76, 82, 85, 88, 91, 97, 101, 105, 110, 113, 122, 123, 124, 126, 130, 131, 134, 135, 139, 147, 149, 149, 150, 151, 155, 156, 161, 161, 163, 163, 165, 169, 172, 183, 185, 185, 187, 196, 202, 204, 204, 206, 209, 212, 214, 219, 219, 223, 224, 227, 229, 231, 237, 238, 240, 241, 242, 265, 269, 286, 291], "ζ = 1/2": [26, 27, 28, 29, 35, 42, 54, 58, 59, 62, 72, 75, 82, 83, 86, 88, 97, 102, 106, 109, 112, 122, 123, 126, 127, 130, 131, 135, 136, 137, 147, 147, 149, 150, 151, 157, 158, 159, 160, 163, 163, 165, 168, 173, 183, 184, 185, 187, 197, 202, 204, 205, 207, 208, 212, 214, 219, 220, 222, 224, 228, 229, 232, 235, 238, 240, 241, 242, 266, 268, 285, 292]}, "(0, ζ, 0)": {"ζ = 0": [0, 0, 0, 37, 40, 41, 48, 48, 64, 66, 74, 76, 82, 87, 88, 93, 97, 98, 108, 109, 115, 122, 124, 124, 126, 129, 132, 133, 135, 142, 147, 149, 149, 150, 151, 155, 156, 161, 162, 162, 162, 166, 167, 175, 182, 185, 187, 188, 196, 202, 204, 204, 206, 210, 212, 214, 218, 219, 224, 225, 226, 229, 231, 238, 238, 240, 241, 242, 265, 269, 287, 290], "ζ = 1/4*": [51, 57, 62, 65, 66, 68, 76, 84, 85, 88, 90, 91, 92, 101, 102, 103, 105, 109, 109, 111, 115, 119, 125, 130, 132, 133, 147, 152, 153, 154, 155, 160, 162, 164, 167, 169, 170, 171, 173, 173, 174, 178, 182, 182, 184, 185, 191, 191, 193, 196, 198, 201, 205, 207, 208, 208, 214, 215, 216, 220, 222, 222, 231, 232, 235, 236, 237, 239, 252, 254, 277, 280], "ζ = 1/2": [77, 77, 82, 82, 88, 88, 91, 91, 103, 103, 104, 104, 108, 108, 115, 115, 118, 118, 121, 121, 125, 125, 128, 128, 135, 135, 151, 151, 152, 152, 160, 160, 162, 162, 171, 171, 172, 172, 182, 182, 183, 183, 184, 184, 192, 192, 195, 195, 203, 203, 206, 206, 207, 207, 211, 211, 217, 217, 222, 222, 224, 224, 226, 226, 228, 228, 230, 230, 245, 245, 270, 270]}, "(0, 0, ζ)": {"ζ = 0": [0, 0, 0, 37, 40, 41, 48, 48, 64, 66, 74, 76, 82, 87, 88, 93, 97, 98, 108, 109, 115, 122, 124, 124, 126, 129, 132, 133, 135, 142, 147, 149, 149, 150, 151, 155, 156, 161, 162, 162, 162, 166, 167, 175, 182, 185, 187, 188, 196, 202, 204, 204, 206, 210, 212, 214, 218, 219, 224, 225, 226, 229, 231, 238, 238, 240, 241, 242, 265, 269, 287, 290], "ζ = 1/4*": [10, 12, 19, 31, 34, 44, 47, 54, 62, 64, 74, 76, 81, 85, 88, 91, 97, 102, 107, 111, 114, 121, 123, 124, 125, 130, 132, 134, 136, 142, 147, 149, 149, 149, 151, 156, 156, 161, 161, 163, 163, 165, 169, 174, 182, 185, 185, 187, 196, 202, 204, 204, 206, 210, 212, 214, 218, 220, 223, 224, 228, 230, 231, 237, 238, 240, 241, 242, 265, 270, 287, 290], "ζ = 1/2": [17, 23, 24, 24, 36, 39, 48, 59, 60, 61, 74, 77, 82, 82, 87, 91, 98, 103, 109, 111, 113, 121, 123, 124, 125, 131, 132, 134, 137, 141, 147, 149, 149, 149, 151, 156, 158, 159, 161, 163, 164, 165, 172, 172, 183, 183, 185, 187, 196, 202, 204, 205, 206, 210, 212, 214, 218, 220, 222, 224, 229, 230, 232, 237, 238, 240, 241, 242, 265, 270, 287, 290]}}, "density_of_states": {"bin_width_cm-1": 20, "percent_of_modes": [0, 1, 3, 5, 10, 9, 9, 9, 12, 11, 13, 12, 3, 2, 1]}, "mean_frequency_cm-1": 161, "mean_frequency_by_element_cm-1": {"Ta": 139, "Se": 168}, "debye_temperature_of_the_mean_frequency_K": 308, "widest_gap_cm-1": 0, "zero_point_energy_meV_per_atom": 29.9, "vibrational_free_energy_meV_per_atom": {"50 K": 29, "100 K": 25, "200 K": 6, "298 K": -24, "600 K": -161, "1000 K": -401}, "vibrational_entropy_J_per_K_mol_atoms": {"50 K": 3.5, "100 K": 11.5, "200 K": 25.1, "298 K": 34.2, "600 K": 51.2, "1000 K": 63.8}, "isochoric_heat_capacity_J_per_K_mol_atoms": {"50 K": 7.1, "100 K": 16.2, "200 K": 22.1, "298 K": 23.6, "600 K": 24.6, "1000 K": 24.8}, "isochoric_specific_heat_at_298_K_J_per_g_K": 0.226, "mean_on_site_force_constant_N_per_m": {"Ta": 249, "Se": 146}, "rms_displacement_along_one_axis_at_298_K_Å": {"Ta": 0.075, "Se": 0.085}, "rms_displacement_along_one_axis_at_0_K_Å": {"Ta": 0.03, "Se": 0.039}, "rms_displacement_by_axis_at_298_K_Å": {"Ta": {"a": 0.078, "b": 0.073, "c": 0.077}, "Se": {"a": 0.087, "b": 0.081, "c": 0.087}}}, "structure": {"cell": {"a": 10.074, "b": 3.488, "c": 15.569, "beta": 108.06}, "sites": [["Ta", "2e", 0.0341, 0.25, 0.3823], ["Ta", "2e", 0.3346, 0.25, 0.0396], ["Ta", "2e", 0.3894, 0.25, 0.7056], ["Se", "2e", 0.123, 0.25, 0.5667], ["Se", "2e", 0.4068, 0.25, 0.2244], ["Se", "2e", 0.4623, 0.25, 0.9067], ["Se", "2e", 0.5811, 0.25, 0.4136], ["Se", "2e", 0.7567, 0.25, 0.5852], ["Se", "2e", 0.7762, 0.25, 0.2525], ["Se", "2e", 0.8249, 0.25, 0.0753], ["Se", "2e", 0.8386, 0.25, 0.9249], ["Se", "2e", 0.938, 0.25, 0.7373]], "relaxed_in": "r²SCAN+rVV10", "starting_structure": "a calculated one from the Materials Project"}, "ground_state": {"method": "r²SCAN+rVV10", "program": "dft", "energy_above_hull_meV_per_atom": 11, "magnetic_order": "none"}, "notes_on_the_results": {"notes": ["The zone's boundary is listed only where a wave doubles the cell. The softest mode there has 57% of its kinetic energy on Se and 43% on Ta, and moves the atoms mostly along b.", "The spectrum has no gap wider than 6 cm⁻¹.", "The displacements are rough, since they rest on long waves that slide layers, chains or molecules past one another.", "The remaining notes are on the crystal's structure and ground state.", "The crystal lies 11 meV per atom above another structure of this formula, one from the Materials Project in space group P2_1/m too but with its atoms arranged differently."]}, "run_times": {"this_property": ["r²SCAN+rVV10 single point, 242 runs: from 30 s (24 atoms, 96 k-points) to 3.2 min (48 atoms, 96 k-points) on 16 vCPUs (AMD EPYC), summing to 7.2 h.", "phonopy, phonon spectrum and thermal properties from given force constants (24 atoms): 2 s on 4 vCPUs (AMD EPYC).", "phonopy, phonon density of states from given force constants (24 atoms): 2 s on 4 vCPUs (AMD EPYC).", "phonopy, phonon dispersion from given force constants (24 atoms): 1 s on 4 vCPUs (AMD EPYC).", "Together these used 115 vCPU-hours."]}}